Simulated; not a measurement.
{"formula": "Sr2Pd9Sn4", "space_group": "P-3m1", "property": "plasma frequency and Fermi velocity", "method": {"name": "r²SCAN", "program": "The DFT code and BoltzTraP2 26.3.1", "known_error": "In our tests on 28 metals, its plasma frequencies missed the measured ones by 13% in the median and were mostly too high, most of all in the magnets Fe and FeSn, at 1.7 and 2.6 times the measured."}, "notes": ["BoltzTraP2 interpolated the bands from 216 irreducible k-points. The sums over the Fermi surface are at 300 K, without spin–orbit coupling. The plasma frequency is Drude's, unscreened. All electrons are taken to have one mean free path λ, which isn't calculated. Correlations that make electrons heavier are left out."], "values": {"plasma_frequency_eV": 4.86, "rms_fermi_velocity_1e5_m_per_s": 6.35, "resistivity_times_mean_free_path_1e-16_ohm_m2": 14.3, "lowest_plasma_frequency_eV": 3.36, "highest_plasma_frequency_eV": 5.46, "resistivity_times_mean_free_path_along_best_axis_1e-16_ohm_m2": 11.5, "resistivity_times_mean_free_path_along_worst_axis_1e-16_ohm_m2": 27.6}, "structure": {"cell": {"a": 4.517, "c": 17.334}, "sites": [["Sr", "2d", "1/3", "2/3", 0.256], ["Pd", "1a", 0, 0, 0], ["Pd", "2c", 0, 0, 0.1534], ["Pd", "2c", 0, 0, 0.3741], ["Pd", "2d", "1/3", "2/3", 0.0611], ["Pd", "2d", "1/3", "2/3", 0.4485], ["Sn", "2d", "1/3", "2/3", 0.6001], ["Sn", "2d", "1/3", "2/3", 0.8984]], "relaxed_in": "r²SCAN", "starting_structure": "a calculated one from the Alexandria database"}, "ground_state": {"method": "r²SCAN", "program": "dft", "energy_above_hull_meV_per_atom": 87, "magnetic_order": "none"}, "notes_on_the_results": {"notes": ["The plasma frequency is 5.46 eV in the ab plane and 3.36 along c, with a root mean square of 4.86. On their own k-mesh, these sums have 0.46 states per eV and atom at the Fermi level.", "The resistivity times λ is 11.5 × 10⁻¹⁶ Ω m² in the ab plane and 27.6 along c, with a harmonic mean of 14.3."]}, "run_times": {"this_property": ["r²SCAN single point with band energies, 5 runs (15 atoms, 225 k-points): from 14 s (bands at 36 k-points) to 97 s (bands at 320 k-points) on 16 vCPUs (Intel Xeon), summing to 4.1 min.", "BoltzTraP2, band interpolation and Boltzmann transport, 3 runs (15 atoms, 9 bands): from 9 s (36 irreducible k-points) to 12 s (216 irreducible k-points) on 4 vCPUs (AMD EPYC), summing to 32 s.", "Together these used 68 vCPU-minutes."]}}